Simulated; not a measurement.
{"formula": "Na4UMo4O16", "space_group": "I4_1/a", "property": "Bader charges", "method": {"name": "r²SCAN+U (U = 1 eV on uranium and 2.7 eV on Mo), with Bader's analysis of the density", "program": "our DFT code", "known_error": "In our tests on over 100 crystals, our DFT code's and VASP's mean charges of an element differed by 0.01 e in the median, and by about 0.3 e at most, in perchlorates, where our DFT code's match a calculation with all the electrons."}, "notes": ["Sites are numbered by element in the order of the structure's list, and are given only where an element's atoms differ by 0.05 e or more.", "A Bader charge is not an oxidation state: in a salt it's usually smaller, and in an alloy it also counts how the atoms share the space.", "Our own script averages the atoms' charges, and gives any maximum of the density on a bond between two like atoms of a non-metal or metalloid to those atoms.", "The values leave out spin–orbit coupling.", "The remaining notes are on the crystal's structure and ground state.", "The ground state's moments on uranium are the spins alone, without the orbital moments that spin–orbit coupling brings. The real moments on uranium, and their order, may be quite different, or they may vanish.", "In our tests on UO₂, CeO₂ and CeF₃, the gap in r²SCAN+U was about 1 to 3 eV too narrow (against the measured gaps in Chen and Kaltsoyannis, J. Phys. Chem. C 126, 11426, 2022; Lukens et al., Chemical Science, 2023; and Itoh et al., Journal of Luminescence, 2009).", "With spin–orbit coupling a gap in r²SCAN+U is usually too narrow, so it needn't be nearer the real one than the gap without.", "r²SCAN+U can choose the wrong magnetic order, or give one to a crystal that really has none."], "caution": "The crystal's structure or ground state is in some doubt; see the notes after the results.", "values": {"mean_charges_e": {"Na": 0.9, "U": 2.77, "Mo": 2.77, "O": -1.09}, "charges_of_unlike_sites_e": {"O1": -1.01, "O2": -1.14, "O3": -1.17, "O4": -1.05}, "mean_basin_volumes_Å3": {"Na": 8.7, "U": 15.8, "Mo": 10.3, "O": 16.5}}, "structure": {"origin_choice": 2, "cell": {"a": 11.353, "c": 11.748}, "sites": [["Na", "16f", 0.118, 0.0313, 0.3443], ["U", "4a", 0, 0.25, 0.125], ["Mo", "16f", 0.0909, 0.0683, 0.8678], ["O", "16f", 0.0407, 0.4065, 0.7971], ["O", "16f", 0.061, 0.3642, 0.2856], ["O", "16f", 0.0855, 0.4255, 0.0603], ["O", "16f", 0.179, 0.4569, 0.4793]], "relaxed_in": "r²SCAN+U (U = 1 eV on uranium and 2.7 eV on Mo)", "starting_structure": "a calculated one from the Materials Project"}, "ground_state": {"method": "r²SCAN+U", "program": "our DFT code", "energy_above_hull_meV_per_atom": 0, "magnetic_order": "ferromagnetic", "kind_of_order_is_decided_in_this_method": false}, "notes_on_the_results": {"notes": ["The basins leave out 6% of the cell, where the density is under 0.001 electrons per bohr³.", "The remaining notes are on the crystal's structure and ground state.", "The magnetic order is undecided, since the lowest states are too close to rank with confidence.", "An order of the f orbitals shifts atoms by up to 0.02 Å, which is averaged out in the structure that is given.", "The ground state's band edges weren't searched for again with spin–orbit coupling, so its gap with that may be too wide."]}, "run_times": {"this_property": ["Our DFT code, r²SCAN+U single point with Bader charges (50 atoms, 4×4×4 k-mesh, spin-polarised): 3.3 min on 16 vCPUs (AMD EPYC)."]}}